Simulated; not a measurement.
{"property": "capture of carriers at a defect's level", "host": "α-quartz SiO₂", "formula": "SiO2", "space_group": "P3_221", "defect": "C on a site of Si next to an interstitial Cu", "symbol": "C_Si–Cu_i", "level": "(+2/+1)", "method": "Every value is calculated by DFT, and not measured, in our plane-wave PAW DFT code. Each is under its method's name: the screened hybrid HSE06; DD-r²SCAN, which is r²SCAN with a share of 1/ε∞ = 0.417 of unscreened exact exchange; the middle-range hybrid HISS; or plain r²SCAN, whose gap is too narrow. The cell has 144 sites, on r²SCAN's lattice, with one mean-value k-point and smooth cutoffs centred on 510 eV (HSE06 and HISS) and 540 eV (DD-r²SCAN and r²SCAN). Each charge's start came from a search of many sites, shapes and spins in r²SCAN and HSE06, on an earlier build. HSE06 relaxed those starts. To find two states that a downhill path joins, one charge's structure is then given the other charge and relaxed. Each method relaxed both states at those spins, and followed each along the line through the minima, with closed shells kept unpolarised. Lower electronic states were searched for at both minima's structures, and not at the other points. The points take a looser SCF tolerance than the default, which moved a test's energy by under 0.2 meV. Where the carrier leaves its orbital on the defect, the difference of the two curves is extended as a straight line. Levels have Kumagai and Oba's correction (Phys. Rev. B 89, 195205), and count from that method's own band edges. The ions beyond the cell are added, as a second vibration that a point charge displaces, to the relaxation energies, Huang–Rhys factors, light, barriers and cross-sections. Cross-sections follow Alkauskas, Yan and Van de Walle (Phys. Rev. B 90, 075202), on each method's anharmonic curves. All take HSE06's electron–phonon coupling with the bands within 26 meV of the edge, uncorrected for the cell's charge, and a point charge's Sommerfeld factor at HSE06's harmonic mean mass. That analysis is by our own code. There is no spin–orbit coupling, dispersion term, vibrational entropy or narrowing of the gap by vibrations.", "lab_check": {"result": "This kind missed most of the marks that were set before it was compared with measurements. Only its levels passed. The figures are HSE06's, mostly for Si, Ge and GaN, and no gate oxide or silicon nitride was checked.", "levels": "Passed in HSE06 and DD-r²SCAN, and missed in the other two. 55 of 57 were found, and missed by 0.13 eV on average (10% of the gap), and by up to 0.67. DD-r²SCAN's missed by 0.13, HISS's by 0.18 and r²SCAN's by 0.28. Differences within a host missed by 0.14 eV, which is 90% of their mean size, though those over 0.2 eV had the right sign in 93% of pairs. The only three in oxides (Ga₂O₃ and ZnO) were all about 0.4 eV too shallow (34 to 71% of their depth). HSE06's gaps of GaN and AlN are 8% too narrow, and the other hybrids' 5 to 16% too wide. Oxides' gaps may be further off.", "relaxation_energies": "Missed. 20 were too large by 0.17 eV on average (53% of the measured mean), as an offset and not a factor, and the other hybrids' were larger still. In GaN about 0.07 eV of that comes from how the measured ones are defined. Changes within a host were good to 28%, and those over 0.1 eV had the right sign in 96% of pairs. Ten phonon energies were 37% too low, largely as they leave out the ions beyond the cell.", "light": "Missed. All 16 energies were too low, by 0.45 eV on average (17%; DD-r²SCAN's missed by 12% and HISS's by 11%) and by up to 1.3 in ZnO, though changes over 0.2 eV within a host all had the right sign. Ten widths in GaN were within 11% on average, but their order was unreliable.", "cross_sections": "Missed badly. 30 of 44 got a value. The 16 that release under three times their relaxation energy were off by a median factor of 10, and by up to 10⁵. The other 14 were off by a median factor of about 6,000, and by up to 10¹⁰ or more, nearly all too low, as were all 7 at attractive centres.", "barriers": "Missed. The cross-sections' own had a value for only 11, which missed by 0.02 eV on average, or as much as their size. Of the 16 classical barriers on the curves, 8 were under 0.1 eV, and the rest were 0.12 to 2.3 eV. So a high barrier or a small cross-section here doesn't show that the real capture is slow."}, "known_error": "A random sample, of 69 levels of 25 defects, was repeated in HSE06 in a cell about twice as large, at one k-point. In gaps over 2 eV the levels moved by 0.3% of the gap on average, the relaxation energies by 1.5% of their mean and the barriers by 5% of theirs. In narrower gaps those were 1.3%, 7% and 27%, the last mostly in a few cases. Cross-sections typically moved under twofold, but at worst by over 10⁵ (in Ge). By the later, fuller set of those repeats, about one in nine distances between the minima, and one in seven Huang–Rhys factors, moved by 10% or more. Searching 26 crossings in all coordinates changed their barriers by about 20% of their mean, and lowered 5 by over 0.1 eV. In a small cell, VASP's HSE06 repeated 172 sums of the two relaxation energies to 0.3% of their mean in the wider gaps, and to 0.5% in the narrower. In one more it ended in another electronic state, and was 55% higher. A barrier that rests on an extended curve is rough. Searching 61 defects again, with three times the random moves, found a lower state at 7 of their 183 stable charges (4%).", "definitions": "Q is the mass-weighted distance along the straight line from the higher charge's minimum (x = 0) to the lower's (x = 1). A charge's relaxation energy is its energy at the other's structure above its own minimum. Its phonon energy is from the cell's curvature along Q about that minimum, and its Huang–Rhys factor counts the phonons in its relaxation. A barrier on the curves is the least classical energy at which the two states meet, with the carrier at its band's edge. Tunnelling or a crossing off the line can make a real activation energy far lower, and a repulsive centre's field adds to it. Marcus's is (released − λ)²/4λ, for the mean relaxation energy λ, where the two are within twofold. A capture is inverted if it releases more than the final charge's relaxation energy. Light's energies are vertical ones, between the level and that band's edge. They're given where they lie in the gap and both charges keep the carrier on the defect, and don't show that it glows. A width is at half height, for a Gaussian. It takes one vibration along the line for all those in the cell, and so is narrower than they would give wherever soft and stiff ones both take part. A cross-section is for direct capture by many phonons alone, into one final structure, and is the coefficient over √(3kT/m), with the density-of-states mass. It leaves out capture through excited or hydrogen-like states, other vibrations, Auger capture and light, so a real one can be far larger. The carrier is taken to be in its band, though many oxides trap holes by themselves. A host's atom between the sites, with an empty site beside it, has sometimes just swung aside by about 1 Å, with its bonds whole. A small v is a vacancy.", "notes_with_values_in_HSE06_unless_they_name_another_method": ["Some of these results are doubtful; see the notes after them."], "band_gap_eV": {"HSE06": 7.82, "DD-r²SCAN": 10.58, "HISS": 8.97, "r²SCAN": 6.61}, "level_above_valence_band_eV": {"HSE06": 1.59, "DD-r²SCAN": 3.61, "HISS": 2.12, "r²SCAN": 1.2}, "distance_between_the_minima_u½Å": {"HSE06": 7.51, "DD-r²SCAN": 7.75, "HISS": 7.64, "r²SCAN": 7.21}, "longest_move_of_an_atom_Å": {"HSE06": 0.83, "DD-r²SCAN": 0.84, "HISS": 0.84, "r²SCAN": 0.59}, "part_of_each_relaxation_energy_from_ions_beyond_the_cell_eV": 0.33, "states": [{"charge": 2, "net_spin_μB": 1, "structure_in_HSE06": "One C lies on a 4-fold site of Si, with 4 O at 1.32 to 1.53 Å. One Cu lies between the sites, with 5 O at 1.87 to 2.37 Å. Those two atoms are 2.67 Å apart.", "relaxation_energy_eV": {"HSE06": 1.39, "DD-r²SCAN": 1.49, "HISS": 1.47, "r²SCAN": 1.41}, "phonon_energy_meV": {"HSE06": 17, "DD-r²SCAN": 17, "HISS": 17, "r²SCAN": 22}, "Huang_Rhys_factor": {"HSE06": 66.0, "DD-r²SCAN": 71.0, "HISS": 69.0, "r²SCAN": 53.0}}, {"charge": 1, "net_spin_μB": 0, "structure_in_HSE06": "One C lies on a 4-fold site of Si, with 4 O at 1.35 to 1.43 Å. One Cu lies between the sites, with 4 O at 2.06 to 2.15 Å and 1 C at 2.66 Å. Those two atoms are 2.66 Å apart.", "relaxation_energy_eV": {"HSE06": 1.28, "DD-r²SCAN": 1.37, "HISS": 1.36, "r²SCAN": 1.29}, "phonon_energy_meV": {"HSE06": 12, "DD-r²SCAN": 12, "HISS": 12, "r²SCAN": 32}, "Huang_Rhys_factor": {"HSE06": 84.0, "DD-r²SCAN": 90.0, "HISS": 89.0, "r²SCAN": 33.0}}], "electron_capture": {"reaction": "C_Si–Cu_i(+2) + e⁻ → C_Si–Cu_i(+1)", "centre": "attractive", "energy_released_eV": {"HSE06": 6.24, "DD-r²SCAN": 6.97, "HISS": 6.85, "r²SCAN": 5.41}, "barrier_rests_on_an_extended_curve_in": "HSE06, DD-r²SCAN, HISS and r²SCAN", "barrier_on_the_curves_eV": {"HSE06": "over 2.5", "DD-r²SCAN": "over 2.5", "HISS": "over 2.5", "r²SCAN": "over 2.5"}, "Marcus's_barrier_eV": {"HSE06": "over 2.5", "DD-r²SCAN": "over 2.5", "HISS": "over 2.5", "r²SCAN": "over 2.5"}, "emitted_light_eV": {"HSE06": 4.96, "DD-r²SCAN": 5.6, "HISS": 5.49, "r²SCAN": 4.12}, "its_width_at_0_K_eV": {"HSE06": 0.53, "DD-r²SCAN": 0.53, "HISS": 0.53, "r²SCAN": 0.52}, "absorbed_light_that_frees_the_carrier_eV": {"HSE06": 7.63, "DD-r²SCAN": 8.46, "HISS": 8.32}, "doubts_on_the_cross_section": "In HSE06 the capture releases over three times its relaxation energy, where one vibration gives far too little, and other routes usually take over. An attractive centre often captures much faster through its hydrogen-like states.", "direct_multiphonon_cross_section_at_300_K_cm²": {"HSE06": "under 1e-24", "DD-r²SCAN": "under 1e-24", "HISS": "under 1e-24"}, "in_HSE06": {"coupling_eV_per_u½Å": 0.1, "coupling_taken_at": "C_Si–Cu_i(+1)", "Sommerfeld_factor_at_300_K": 51.0}}, "hole_capture": {"reaction": "C_Si–Cu_i(+1) + h⁺ → C_Si–Cu_i(+2)", "centre": "repulsive", "energy_released_eV": {"HSE06": 1.59, "DD-r²SCAN": 3.61, "HISS": 2.12, "r²SCAN": 1.2}, "barrier_rests_on_an_extended_curve_in": "HSE06, DD-r²SCAN and HISS", "barrier_on_the_curves_eV": {"HSE06": 0.01, "DD-r²SCAN": 1.16, "HISS": 0.11, "r²SCAN": 0.02}, "Marcus's_barrier_eV": {"HSE06": 0.01, "DD-r²SCAN": 0.83, "HISS": 0.09, "r²SCAN": 0.0}, "emitted_light_eV": {"HSE06": 0.19, "DD-r²SCAN": 2.12, "HISS": 0.65}, "its_width_at_0_K_eV": {"DD-r²SCAN": 0.52, "HISS": 0.52}, "absorbed_light_that_frees_the_carrier_eV": {"HSE06": 2.86, "DD-r²SCAN": 4.98, "HISS": 3.48, "r²SCAN": 2.48}, "doubts_on_the_cross_section": "The coupling along the line is very weak, as it is where symmetry forbids it, so other vibrations, or a band just past the edge, may carry the capture. A point charge overstates the repulsion of so heavy or weakly screened a carrier.", "direct_multiphonon_cross_section_at_300_K_cm²": {"HSE06": "under 1e-24", "DD-r²SCAN": "under 1e-24", "HISS": "under 1e-24"}, "in_HSE06": {"coupling_eV_per_u½Å": 0.0025, "coupling_taken_at": "C_Si–Cu_i(+2)", "Sommerfeld_factor_at_300_K": 4.2e-10}}, "agreement_between_methods": {"the_level_lies": {"in the gap's lower half": "HSE06, DD-r²SCAN, HISS and r²SCAN"}, "the_lower_barrier_on_the_curves_is": {"the hole's": "HSE06, DD-r²SCAN, HISS and r²SCAN"}, "the_electron's_capture_is": {"inverted": "HSE06, DD-r²SCAN, HISS and r²SCAN"}, "the_hole's_capture_is": {"inverted": "HSE06, DD-r²SCAN and HISS", "not inverted": "r²SCAN"}, "range_of_λ_among_the_hybrids_as_percent_of_its_mean": 7}, "atoms_in_HSE06": {"orbital_that_takes_the_carrier": "By Löwdin's projections at x = 0.43 and one k-point, which can make like atoms differ, it has 77% on Cu1 (mostly d) and 6% on O4 (mostly p), and 0% on the half of the atoms that is furthest from the defect.", "bonds_and_near_distances_that_change_most_Å_from_+2_to_+1": ["O6–Cu1 2.217 → 3.161", "O7–Cu1 2.373 → 2.971", "O8–Cu1 2.494 → 2.153", "O4–Cu1 1.865 → 2.064", "O5–Cu1 1.904 → 2.097", "O3–Cu1 2.251 → 2.086"], "columns": "atom | place at x = 0, in Å from the defect's middle | move to x = 1, in Å | moments at x = 0 and 1, in μB | Bader charges likewise", "nearest_atoms": ["C1 | 1.25 -0.05 -0.46 | 0.03 0.01 0.08 | 0.00 0.00 | 2.29 2.31", "Cu1 | -1.25 0.05 0.46 | -0.12 -0.07 -0.81 | 0.77 0.00 | 1.34 0.75", "O1 | 1.92 0.48 -1.47 | 0.13 -0.02 0.10 | 0.01 0.00 | -1.43 -1.43", "O2 | 2.01 -0.53 0.53 | 0.01 -0.01 0.11 | 0.00 0.00 | -1.42 -1.42", "O3 | 0.25 -0.95 -0.89 | 0.13 -0.06 -0.02 | 0.03 0.00 | -1.36 -1.39", "O4 | 0.33 1.00 0.16 | 0.05 -0.05 -0.03 | 0.07 0.00 | -1.29 -1.38", "O5 | -2.95 -0.77 0.68 | -0.11 0.05 0.00 | 0.04 0.00 | -1.59 -1.65", "O6 | -1.10 1.49 2.14 | 0.12 0.07 0.22 | 0.04 0.00 | -1.62 -1.68", "O7 | -1.11 -1.76 1.99 | -0.01 0.02 0.06 | 0.01 0.00 | -1.66 -1.68", "O8 | -2.86 0.64 -1.35 | -0.22 0.01 -0.13 | 0.01 0.00 | -1.66 -1.66"]}, "curves_in_HSE06": {"columns": "x | Q in u½Å | the cell's energy in eV above its own minimum, of C_Si–Cu_i(+2) | of C_Si–Cu_i(+1). Brackets mark a point that the curve leaves out, as one charge's electrons are changing their state there or before it, and a dash one that wasn't obtained.", "points": ["-0.83 | -6.20 | 2.669 | –", "-0.67 | -5.01 | 1.472 | (3.493)", "-0.49 | -3.67 | 0.660 | 2.458", "-0.29 | -2.21 | 0.202 | 1.699", "0.00 | 0.00 | 0.000 | 0.946", "0.14 | 1.07 | 0.035 | 0.683", "0.29 | 2.15 | 0.127 | 0.468", "0.43 | 3.22 | 0.265 | 0.297", "0.57 | 4.29 | 0.437 | 0.166", "0.71 | 5.37 | 0.635 | 0.073", "0.86 | 6.44 | 0.848 | 0.018", "1.00 | 7.51 | 1.061 | 0.000", "1.36 | 10.24 | (1.527) | 0.121", "1.73 | 12.97 | (2.043) | 0.486", "2.09 | 15.69 | – | 1.092", "2.45 | 18.42 | – | 1.945"]}, "repeats": {"HSE06_in_72_sites_at_one_k_point": {"note": "An atom ended 0.4 Å from its start.", "level_above_valence_band_eV": 1.72, "distance_u½Å": 7.22, "relaxation_energies_eV": [1.43, 1.29], "barriers_eV": {"electron": "over 2.5", "hole": 0.03}, "sum_of_that_cell's_own_two_relaxation_energies_at_those_structures_eV": {"HSE06 in our DFT code": 1.882, "HSE06 in VASP 6.6.1, at 600 eV": 1.873, "the RPA on HSE06's orbitals, in our DFT code, for which one k-point is rough, above all in a narrow gap": 1.888}}, "HSE06_in_288_sites_at_one_k_point": {"level_above_valence_band_eV": 1.59, "distance_u½Å": 8.22, "relaxation_energies_eV": [1.39, 1.3], "barriers_eV": {"electron": "over 2.5", "hole": 0.02}, "cross_sections_at_300_K_cm²": {"electron": "under 1e-24"}}, "hole's_barrier_in_HSE06_by_a_search_in_all_coordinates_eV": "0.01, by extrapolation"}, "host_crystal": {"primitive_cell_Å": ["4.9192 0.0000 0.0000", "-2.4596 4.2602 0.0000", "0.0000 0.0000 5.4160"], "supercell_matrix": [[-2, 1, 0], [-2, -3, 0], [2, 1, 2]], "nearest_image_Å": 13, "means_over_directions_in_r²SCAN": {"optical_permittivity": 2.4, "static_permittivity": 4.5, "mean_longitudinal_optical_phonon_meV": 124}, "masses_of_one_band_and_valley_in_HSE06": {"electron": {"density_of_states": 0.49, "harmonic_mean": 0.49}, "hole": {"density_of_states": 4.2, "harmonic_mean": 3.0}}}, "notes_on_the_results": {"notes_with_values_in_HSE06_unless_they_name_another_method": ["This C_Si–Cu_i(+2) lies 0.33 eV above the lowest that was found at that charge, and so is metastable. The level between the two charges' lowest states is at 1.92 eV from the valence band's edge.", "In HSE06, DD-r²SCAN and HISS an atom moves by over 0.6 Å, so one straight vibration describes the change only roughly.", "In r²SCAN an atom ended over 0.25 Å from its start, so the values are for another structure than HSE06's.", "A level that involves a strongly relaxed state can depend on the cell. "]}, "run_times": ["HSE06 relaxation and search for lower electronic states in our DFT code, 4 runs (145 atoms): 18 to 31 s each on one H100.", "HSE06 in our DFT code: both charges' relaxations, the points of both curves, and the searches for lower electronic states, 3 runs (73 to 289 atoms): 88 to 519 s each on one H100.", "HSE06 relaxation of the perfect supercell, and band edges in the primitive cell, in our DFT code, 3 runs (72 to 288 atoms): 14 to 18 s each on one H200.", "HSE06 electron–phonon couplings with the band edges in our DFT code, 2 runs (145 to 289 atoms): 125 to 385 s each on one H100.", "DD-r²SCAN in our DFT code: both charges' relaxations, the points of both curves, and the searches for lower electronic states (145 atoms): 273 s on one H100.", "DD-r²SCAN relaxation of the perfect supercell, and band edges in the primitive cell, in our DFT code (144 atoms): 14 s on one H200.", "HISS in our DFT code: both charges' relaxations, the points of both curves, and the searches for lower electronic states (145 atoms): 231 s on one H100.", "HISS relaxation of the perfect supercell, and band edges in the primitive cell, in our DFT code (144 atoms): 24 s on one H200.", "r²SCAN in our DFT code: both charges' relaxations, the points of both curves, and the searches for lower electronic states (145 atoms): 654 s on 32 vCPUs (AMD EPYC 9755).", "r²SCAN relaxation of the perfect supercell, and band edges in the primitive cell, in our DFT code (144 atoms): 10 s on 32 vCPUs (AMD EPYC).", "HSE06 search for the two states' crossing in all coordinates, in our DFT code (145 atoms): 372 s on one H100.", "two points in the RPA on HSE06's orbitals in our DFT code, in the small cell, 2 runs (73 atoms): 131 to 204 s each on one H100."]}